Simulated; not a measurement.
{"formula": "AgGaAl6", "space_group": "P4/mmm", "property": "orbital make-up of the electronic states", "method": {"name": "r²SCAN, with Löwdin's projections of the states", "program": "our DFT code", "known_error": "In our tests on 61 crystals, our DFT code and VASP agreed within 0.05 eV on a centre and 1 point on a share nine times in ten, but another choice of orbitals often changes a share by 10 to 60% of itself, and typically moves a centre by 0.1 eV, or by 0.3 for an early metal's d and 0.7 for a metal's p."}, "notes": ["Our DFT code projects the states on free atoms' orbitals, made orthogonal by Löwdin's method, and our own script averages over energy, so counts and shares are approximate.", "A shell's centre is the mean energy of the middle 80% of its filled states, over all its element's atoms, and its marks are the means around their 10% and 90% points. Its count includes its share of the bonds, so a formally empty shell has one too.", "Energies are from the Fermi level, and states are counted down to −12 eV, or −17 for Ga 4s, Ga 4p and Al 3p. A shell may have gaps between its marks, so its centre is a mean and needn't be a level. Weight in a distant band can pull a mark far out, and the centre too.", "Densities of states are of both spins, and are converged to about 5%, except beside narrow peaks and in dips. Those at the Fermi level are averaged over about 0.1 eV, so beside a steep edge they take in its tail.", "The rest of the states lies in shells that aren't named, such as most elements' outer s, or in no orbital, as between the atoms. Most metals' empty p shells aren't projected on, so their neighbours' counts and shares take in part of that weight."], "structure": {"cell": {"a": 4.963, "c": 5.458}, "sites": [["Ag", "1a", 0, 0, 0], ["Ga", "1b", 0, 0, 0.5], ["Al", "1c", 0.5, 0.5, 0], ["Al", "1d", 0.5, 0.5, 0.5], ["Al", "4i", 0, 0.5, 0.2522]], "relaxed_in": "r²SCAN", "starting_structure": "a calculated one from the Alexandria database"}, "values": {"filled_shells": {"Ag 4d": {"electrons_per_atom": 9.7, "centre_eV": -5.87, "lower_mark_eV": -6.8, "upper_mark_eV": -4.3}, "Ga 4s": {"electrons_per_atom": 1.2, "centre_eV": -5.84, "lower_mark_eV": -10.2, "upper_mark_eV": -1.0}, "Ga 4p": {"electrons_per_atom": 2.1, "centre_eV": -4.25, "lower_mark_eV": -8.5, "upper_mark_eV": -0.6}, "Al 3p": {"electrons_per_atom": 2.1, "centre_eV": -4.38, "lower_mark_eV": -8.8, "upper_mark_eV": -0.8}}, "states_at_the_fermi_level_per_eV_per_atom": 0.4, "mean_states_per_eV_per_atom_in_ranges_from_the_fermi_level": {"−1.5 to 0 eV": 0.37, "−0.3 to 0 eV": 0.42, "0 to 0.3 eV": 0.38, "0 to 1.5 eV": 0.4}, "shares_at_the_fermi_level_percent": {"Al 3p": 52, "Ga 4p": 11, "Ga 4s": 3, "Ag 4d": 3, "the rest": 32}, "states_at_the_fermi_level_per_eV_per_atom_of_its_element": {"Ag 4d": 0.083, "Ga 4s": 0.1, "Ga 4p": 0.34, "Al 3p": 0.27}}, "ground_state": {"method": "r²SCAN", "program": "our DFT code", "energy_above_hull_meV_per_atom": 142, "magnetic_order": "none"}, "notes_on_the_results": {"notes": ["Within 1.5 eV of the Fermi level the density of states, per eV and atom and averaged over about 0.1 eV, is highest (0.46) at +1.05 eV. Within 1.5 eV of the Fermi level it is lowest (0.32) at the lower end of that range."]}, "run_times": {"this_property": ["Our DFT code, r²SCAN single point with density of states (8 atoms, 7×7×7 k-mesh, 2,028-point k-mesh for the density of states): 17 s on 4 vCPUs (AMD EPYC)."]}}